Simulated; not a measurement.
{"formula": "MgMoF6", "space_group": "C2/m", "property": "a calculation that gave no result", "of": {"calculation": "magnetocrystalline anisotropy", "settings": {"functional": "r2SCAN", "self-consistent": false}}, "method": {"name": "magnetocrystalline anisotropy, for the crystal as relaxed in r²SCAN+U+rVV10 (U = 2.7 eV on Mo)", "program": "dft"}, "notes": ["The remaining notes are on the crystal's structure and ground state.", "r²SCAN+U+rVV10 can choose the wrong magnetic order, or give one to a crystal that really has none."], "caution": "The crystal's structure or ground state is in some doubt; see the notes after the results.", "structure": {"cell": {"a": 5.009, "b": 8.136, "c": 5.009, "beta": 102.42}, "sites": [["Mg", "2a", 0, 0, 0], ["Mo", "2d", 0, 0.5, 0.5], ["F", "4i", 0.2526, 0, 0.7493], ["F", "8j", 0.2489, 0.3492, 0.7474]], "relaxed_in": "r²SCAN+U+rVV10 (U = 2.7 eV on Mo)", "starting_structure": "a calculated one from the Alexandria database"}, "ground_state": {"method": "r²SCAN+U+rVV10", "program": "dft", "energy_above_hull_meV_per_atom": 59, "magnetic_order": "antiferromagnetic"}, "notes_on_the_results": {"notes": ["The anisotropy is not settled, since second variation couldn't be solved, and self-consistent runs alone aren't made for an order of so low a symmetry. The finest k-mesh has 90 points, with a smearing of 0.05 eV.", "The remaining notes are on the crystal's structure and ground state.", "The crystal lies 59 meV per atom above another structure of this formula, one from the Materials Project in space group R-3.", "The gap in r²SCAN+U+rVV10 may be too narrow, but a U on Mo or W can also open a gap in a crystal that is really a metal."]}, "run_times": {"this_calculation": ["r²SCAN single point with force-theorem magnetic anisotropy, stopped by an error (16 atoms, 60 k-points, spin-polarised): 20 s on 16 vCPUs (Intel Xeon).", "r²SCAN single point (16 atoms, 60 k-points, spin-polarised): 29 s on 4 vCPUs (Intel Xeon).", "r²SCAN single point (16 atoms, 90 k-points, spin-polarised): 10 s on 16 vCPUs (Intel Xeon).", "pymatgen, Ewald sums of magnetic dipoles: 1 s on 4 vCPUs (AMD EPYC).", "Together these used 10 vCPU-minutes."]}}